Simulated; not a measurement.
{"property": "binding of a point defect to a dislocation", "host": "SiC", "host_structure": "4H", "dislocation": "basal 90° Shockley partial", "burgers_vector": "1/3⟨1-100⟩, 1.78 Å long", "line": "⟨11-20⟩", "glide_plane": "(0001)", "core": "Si core", "form": "glide set, with the double-period reconstruction", "defect": "Ni in place of Si", "series": ["Substitutes for Si, and its vacancy, at the basal 90° Shockley partial (Si core; double period) in 4H-SiC, by defect", "Ni in place of Si at the dislocations of 4H-SiC, by dislocation"], "definition": "The defect's energy in the perfect crystal less that at its best place found at the core, each over the same cell without it, so that a positive value means attraction. The defect is defined by the atoms added and removed, and may take any shape. The main value has the Fermi level at the middle of each method's own gap, and on each side the charge that HSE06 makes stable there, among those found. The cores' own bands keep their filling.", "cell": "A periodic cell of 896 atoms, 12.3 Å long along the line, has two straight dislocations of opposite sign, joined by a ribbon of single Shockley stacking fault. Each lies 19 Å from the nearest other, and the cell was strained to cancel its mean stress, except along the line. The two cores are chemically unlike. One dislocation takes the defect.", "method": "Plane-wave PAW DFT in our DFT code, at 0 K, with no vibrations or spin–orbit coupling. Every run has a cutoff of 330 eV (the middle of its fade, and below the program's default for many elements) and Gaussian smearing of 0.01 eV. r²SCAN relaxed the structures, at its own lattice. The values in HSE06 and a dielectric-dependent r²SCAN hybrid (15.1% exact exchange, which is 1/ε∞ in r²SCAN) are single points on those. Each supercell's energy follows our DFT code's search for lower electronic states, magnetic ones included. The reference is a perfect supercell of 896 atoms with the same length along the line. Forces are under 0.02 eV/Å, at the k-point (¼, ¼, ¼). Charged cells have Kumagai and Oba's correction, with r²SCAN's static permittivity (a mean of 10.0), and the two cells are aligned by the potential at the atoms farthest from the cores. A charge counts only where our own test finds its carriers bound to the defect, and not spread through the cell or along a core. A carrier that only a hybrid's own relaxation would trap is missed.", "search": "At the core the learned potential PET-OMat made 64 relaxations, from unlike sites and from random leaps. At each charge of the main search another learned potential relaxed 44 starts. DFT relaxed 14 structures: the lowest of those and some sites picked for their strain or bonding, and at other charges its own lowest. The perfect crystal was searched likewise, with 10 in DFT.", "known_errors": "This kind of calculation missed its small check against measurements. In Si, r²SCAN binds neutral O 44% and neutral B 90% more strongly than measured, and neutral Au 53% more weakly, though measurements average over sites. A weaker check of sites, mostly against images of nitride alloys, passed with 9 of 10: in eight cases in GaN, AlN and diamond (four from one experiment) r²SCAN puts the solute on the observed side of the core, as its size alone would, and in GaN it picks the dislocation that gathers more Al, but not the one that gathers more Mg. Binding energies in other hosts, and the charge levels, are unchecked. In 15 repeats, a cell with 1.8 times the atoms changed r²SCAN's binding by 0.025 eV (3%) on average, and by up to 0.08 eV (20%) for a charged dopant in GaAs. In 5, a longer line changed it by 0.016 eV (1%) on average. In 29 random cases, two searches from different seeds, one twice as wide and neither with exchanges of atoms, gave main values within 0.05 eV in 25. For a vacancy and an interstitial in SiC they differed by 0.6 and 0.7 eV (19 and 66%). In 6 cases the energy at some charge differed by over 0.1 eV, so the other charges and the levels are less sure. On 67 bindings in 14 semiconductors, r²SCAN in VASP differed by 0.024 eV (2%) on average, and at most by 0.18 eV (43%), for Cu in InP. That leaves out five in which VASP ended in another spin state, and those in which it gave no value. In 58 tests of r²SCAN, PBEsol and RPBE on small cells, these settings gave forces within 0.5% of those at 600 eV with the default cores.", "charge": {"at_the_core": -1, "in_the_perfect_crystal": -1}, "binding_energy_eV": {"r²SCAN": 1.95, "HSE06": 1.94, "dielectric-dependent r²SCAN hybrid": 1.87}, "agreement": "All find attraction. They span 0.08 eV, or 4% of their mean size.", "by_charge": {"+2": {"r²SCAN at the core": "3 C + 1 Si at 1.86–2.44 Å, 0.0 μB", "r²SCAN in the perfect crystal": "4 C at 1.91–1.92 Å, 0.0 μB, and metastable, as freeing carriers to a band gains 0.07 eV"}, "+1": {"r²SCAN at the core": "3 C + 1 Si at 1.85–2.41 Å, 1.0 μB", "r²SCAN in the perfect crystal": "4 C at 1.92–1.93 Å, 1.0 μB", "binding_eV": {"r²SCAN": 2.87, "HSE06": 3.16}}, "0": {"r²SCAN at the core": "3 C + 1 Si at 1.85–2.38 Å, 0.0 μB", "r²SCAN in the perfect crystal": "4 C at 1.94–1.96 Å, 2.0 μB", "binding_eV": {"r²SCAN": 2.55, "HSE06": 2.66}}, "−1": {"r²SCAN at the core": "3 C + 1 Si at 1.88–2.31 Å, 1.0 μB", "r²SCAN in the perfect crystal": "4 C at 1.97–1.99 Å, 3.0 μB", "binding_eV": {"r²SCAN": 1.95, "HSE06": 1.94}}, "−2": {"r²SCAN at the core": "3 C + 1 Si at 1.88–2.23 Å, 0.0 μB, but not stable while the clean core is neutral, so the core itself may hold these carriers", "r²SCAN in the perfect crystal": "4 C at 2.00–2.01 Å, 2.0 μB"}}, "charge_levels": {"about": "Transitions between the charges that count, in eV above the perfect crystal's valence edge, so with no shallow, hydrogen-like ones. HSE06 has only the charges that r²SCAN makes stable in or near its gap, at the core or in the crystal. The core's are given only within the window in which the clean core stays neutral, as judged by the clean array's bands and by opening a bond to trap two carriers.", "r²SCAN": {"crystal's_gap": 2.61, "in_the_perfect_crystal": {"+1/0": 0.33, "0/−1": 0.77, "−1/−2": 2.13}, "window": [0.48, 2.4], "at_the_core": {"+1/0": 0.65, "0/−1": 1.37}, "binding_eV_with_the_Fermi_level_at_the_window's_ends": [2.74, 1.67]}, "HSE06": {"crystal's_gap": 3.14, "in_the_perfect_crystal": {"+1/0": 0.4, "0/−1": 0.82, "−1/−2": 2.28}, "window": [0.6, 2.91], "at_the_core": {"+2/0": 0.92, "0/−1": 1.55}, "binding_eV_with_the_Fermi_level_at_the_window's_ends": [3.3, 1.31]}}, "by_place": {"about": "r²SCAN's binding at each unlike place that it relaxed, with the charge 0 there and in the perfect crystal. The crystal has hexagonal and cubic sites, and the reference is the lower, so a place of the other sort includes their difference.", "columns": ["x from the core's middle (Å)", "y", "the clean site's volume (% over the crystal's)", "nearest atoms", "binding (eV)"], "rows": [[-0.2, 0.5, 11.0, "3 C + 1 Si at 1.85–2.38 Å, with 0 μB, for 2 in the crystal", 2.55], [0.3, 0.5, 11.1, "3 C + 1 Si at 1.85–2.38 Å, with 0 μB, for 2 in the crystal", 2.49], [-2.4, 0.6, 14.5, "3 C + 1 Si at 1.89–2.36 Å", 2.09], [1.8, 3.0, -5.3, "4 C at 1.93–1.96 Å", 0.38], [5.4, 10.5, 0.2, "4 C at 1.94 Å", -0.01, "between the dislocations"]]}, "structures_in_r²SCAN": {"about": "Of the main states. Atoms are given in Å from the guest, with z along the line, and at the core y normal to (0001). The crystal's nearest neighbours are 1.89 Å apart. A Löwdin charge depends on its basis, and suits only a comparison of the two places.", "clean_core": {"period_ang": 6.16, "in_6.16_ang_of_line": {"rings_of_3_4_5_or_7_atoms": {"5": 4, "7": 8}, "atoms_without_their_four_usual_neighbours": {"Si bonded to 3 C and 1 Si": 4}}, "shortest_and_longest_bonds_ang": {"Si–C": [1.83, 2.04], "Si–Si": [2.33, 2.33]}, "least_and_greatest_bond_angle_deg": [94, 134]}, "at_the_core": {"ang_from_the_core's_middle": 0.6, "side": "the extra half-plane's (compressed)", "clean_site's_Voronoi_volume_percent_over_the_crystal's": 11.0, "clean_site's_neighbours": {"C": 3, "Si": 1}, "electron's_potential_energy_at_the_clean_site_over_the_far_atoms'_eV": 0.26, "nearest_atoms": "3 C + 1 Si at 1.88–2.31 Å", "ang_off_its_site": 0.13, "host_atoms_that_moved_over_0.3_bonds": 0, "Lowdin_charge_e": 0.83, "moment_added_to_the_cell_muB": 1.0, "guest's_Hirshfeld_moment_muB": 0.66, "charge_correction_eV": 0.07, "atoms": ["Ni 0.00 0.00 0.00", "C 0.81 -0.67 1.56", "C 0.30 1.96 -0.31", "C -0.38 -0.69 -1.85", "Si -2.03 0.07 1.10", "Si -2.06 -0.03 -1.90", "Si 0.38 -2.49 1.28", "Si -0.51 2.51 1.23", "Si 2.59 0.01 1.18", "C -2.91 -0.68 -0.36", "Si 0.13 -2.47 -1.84", "Si 0.63 0.14 -3.09", "Si -0.54 2.54 -1.82", "C -0.67 -3.12 -0.26", "C -2.27 1.91 1.22", "Si 2.02 2.53 -0.33", "Si 0.64 0.15 3.20", "Si 2.70 0.13 -2.02"]}, "in_the_perfect_crystal": {"nearest_atoms": "4 C at 1.97–1.99 Å", "ang_off_its_site": 0.0, "host_atoms_that_moved_over_0.3_bonds": 0, "Lowdin_charge_e": 1.12, "moment_added_to_the_cell_muB": 3.0, "guest's_Hirshfeld_moment_muB": 1.58, "charge_correction_eV": 0.07, "atoms": ["Ni 0.00 0.00 0.00", "C -0.93 -0.66 1.61", "C -0.93 -0.66 -1.61", "C 1.86 -0.66 0.00", "C 0.00 1.99 0.00", "Si -0.01 0.00 -3.07", "Si -0.01 0.00 3.07", "Si -2.66 0.00 -1.54", "Si 2.66 0.00 1.53", "Si 2.66 0.00 -1.53", "Si -2.66 0.00 1.54", "Si 1.78 -2.50 0.00", "Si -0.89 -2.50 -1.54", "Si -0.89 -2.50 1.54", "Si 1.77 2.52 0.00", "Si -0.88 2.52 1.53", "Si -0.88 2.52 -1.53"]}}, "run_times": ["r²SCAN relaxation of the host alone in the dipole's cell, with a search for lower electronic states, in our DFT code (896 atoms): 516 s on 32 vCPUs (AMD EPYC).", "a search of a defect's sites and shapes, with the learned potential PET-OMat, 2 runs (896 atoms): 160 to 220 s each on 16 vCPUs (AMD EPYC).", "r²SCAN relaxation of the defect in the dipole's cell, with a search for lower electronic states, in our DFT code, 14 runs (896 atoms): 65 to 192 s each on one H100.", "relaxations with a learned potential, and not DFT, 10 runs (896 atoms): 5 to 20 s each on one shared H100.", "HSE06 single point of the defect in the dipole's cell, with a search for lower electronic states, in our DFT code, 5 runs (896 atoms): 184 to 535 s each on one H100.", "HSE06 single point of the host alone in the dipole's cell, with a search for lower electronic states, in our DFT code (896 atoms): 58 s on one H200.", "r²SCAN relaxation of carriers that the clean core traps, in the dipole's cell, with a search for lower electronic states, in our DFT code, 2 runs (896 atoms): 600 to 648 s each on 32 vCPUs (AMD EPYC).", "HSE06 single point of carriers that the clean core traps, in the dipole's cell, with a search for lower electronic states, in our DFT code (896 atoms): 62 s on one H200.", "dielectric-dependent r²SCAN hybrid single point of the defect in the dipole's cell, with a search for lower electronic states, in our DFT code (896 atoms): 232 s on one H100.", "dielectric-dependent r²SCAN hybrid single point of the host alone in the dipole's cell, with a search for lower electronic states, in our DFT code (896 atoms): 86 s on one H100.", "r²SCAN relaxation of the host alone in the perfect supercell, with a search for lower electronic states, in our DFT code (896 atoms): 455 s on 32 vCPUs (AMD EPYC).", "r²SCAN relaxation of the defect in the perfect supercell, with a search for lower electronic states, in our DFT code, 10 runs (896 atoms): 64 to 126 s each on one H100.", "HSE06 single point of the defect in the perfect supercell, with a search for lower electronic states, in our DFT code, 5 runs (896 atoms): 82 to 235 s each on one H100.", "HSE06 single point of the host alone in the perfect supercell, with a search for lower electronic states, in our DFT code (896 atoms): 61 s on one H200.", "dielectric-dependent r²SCAN hybrid single point of the defect in the perfect supercell, with a search for lower electronic states, in our DFT code (896 atoms): 104 s on one H100.", "dielectric-dependent r²SCAN hybrid single point of the host alone in the perfect supercell, with a search for lower electronic states, in our DFT code (896 atoms): 88 s on one H100."]}